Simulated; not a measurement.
{"material": "amorphous SiO₂/largely crystalline HfO₂ with an oxide layer of 75% Ca and 25% Ti", "family": "dipole layers between amorphous silica and largely crystalline hafnia", "design": {"dopant": "Ti", "codopant": "Ca", "share": 75}, "added_cations_1e14_per_cm2": {"Ca": 5.44, "Ti": 1.81}, "method": "Learned potentials made this structure. NEP89 quenched the two films, and PET-MAD relaxed them, and then, with every mass set to 25 u, melted the middle of the stack at 5000 K, held it at 3200 K for 4.5 ps, cooled it to 1400 K in 9 ps and then to 100 K, and relaxed it. r²SCAN at 500 eV (PAW, Γ point, dipole correction) then relaxed it for up to 12 steps, towards 0.12 eV/Å. Atoms tagged 0 stayed where the potentials put them, and those tagged 2 moved as one body. The undoped stacks' and crystalline oxides' values were calculated beforehand in the DFT code, with the same PAW files. A threshold shift is the vacuum step of a blank, which is the same stack with a layer of HfO₂, less this stack's.", "check_against_measurements": "This method missed its check: for six elements, differences between mean shifts were 0.32 V off, where 0.25 was allowed and predicting no change gives 0.44. That supports a large change's direction, and not its size. The other quantities are unchecked. No measured shift was compared for Ca. Measured with Ti alone, in other stacks: about +0.25 V for 1 nm of its oxide (Maeng et al., Applied Physics Letters 96, 082905, 2010).", "limits": "There is no silicon channel, gate metal or fixed charge, and the layer was put at the interface by hand. The potentials have no explicit long-range electrostatics. PET-MAD's energies favour large dipoles more than r²SCAN's do, so it probably exaggerates differences between layers. The slab's free faces can set its gap. The melt's height is fixed by an assumed volume for each oxide, which the added thickness mostly repeats.", "note": "This is one small glass. Its step scatters from glass to glass by 0.6 to 1.2 V, depending on the layer, so only the mean of many is a prediction. A state's shares are as the DFT code divides it among the atoms, and another division would give other shares.", "zero_of_the_shifts": "The blank only adds HfO₂ to HfO₂, which should shift nothing, yet its vacuum step lies 0.26 ± 0.05 V from that of the stack with no layer, for an unknown cause. So the zero of these shifts is unsure by about that much, and those from the blank were mostly more negative than the measured ones.", "threshold_shift_of_all_cells_V": {"mean": -0.563, "standard_error": 0.072, "cells": 128, "mean_from_the_stack_with_no_layer": -0.298}, "r2SCAN": {"vacuum_step_hafnia_less_silica_eV": -2.352, "slab_gap_eV": 2.627, "highest_filled_state_shares": {"O": 0.95, "Si": 0.03, "Hf": 0.0, "Ca": 0.01, "Ti": 0.0}, "lowest_empty_state_shares": {"O": 0.23, "Si": 0.01, "Hf": 0.03, "Ca": 0.0, "Ti": 0.74}, "threshold_shift_V": 0.734, "largest_force_left_eV_per_angstrom": 0.082, "dopants": {"Ca": {"effective_coordination_number": 4.44, "oxygen_bond_angstrom": 2.324, "share_of_its_oxygens_on_Si": 0.79, "share_of_its_oxygens_on_Hf": 0.26}, "Ti": {"effective_coordination_number": 3.73, "oxygen_bond_angstrom": 1.831, "share_of_its_oxygens_on_Si": 0.38, "share_of_its_oxygens_on_Hf": 0.62}}, "Si_O_Si_bridges": 40, "oxygens_on_one_Si": 16, "O_O_bonds": 0}, "structure_from_the_learned_potentials": {"cell_angstrom": [10.5, 10.5, 29.0], "elements": "O O O O Si O Si O O O O O Si O O Si Si Si O Si Si O O O Si O Si O O Si O O O Si O O O O O Si Si O O Si O O O O O Si Si O O O O O O Si Si O Si O O O Si Si O O Si O O Si O O Hf Hf O O O O O O O O O Hf Hf O Hf O Hf Hf Hf Hf O O Hf O Hf O O O O O O O O Hf Hf O Hf Hf Hf O O O Hf O O O O O O Hf O Hf O O O O O O Hf Hf O O O Hf O O O O Hf Hf O Ca O O O Ca Ca Ca Ca Ca O Ti O O O Ti O O", "tags": "101100001101111010111001000011101101111100010001011101000000111001010010112112121122211212111222212212111212222211222221211211111212212111122212111111111111111111", "positions_angstrom": [[3.283, 8.62, 10.123], [8.443, 6.073, 7.994], [6.138, 5.105, 12.432], [5.343, 0.036, 11.999], [9.724, 2.888, 8.476], [2.887, 0.908, 8.18], [4.263, 3.494, 7.148], [10.034, 6.24, 5.984], [0.567, 8.889, 10.478], [1.859, 1.382, 12.842], [4.219, 4.968, 6.481], [9.868, 6.65, 10.391], [3.651, 1.772, 9.328], [5.017, 6.794, 10.771], [1.056, 6.784, 12.41], [7.697, 0.242, 6.005], [2.657, 2.664, 12.304], [8.454, 5.959, 6.361], [8.289, 3.36, 12.123], [2.266, 5.7, 12.004], [6.525, 1.188, 15.928], [3.634, 6.554, 8.343], [2.22, 6.694, 6.178], [6.828, 1.873, 10.654], [1.938, 1.7, 7.094], [7.77, 4.581, 5.771], [6.352, 8.117, 6.265], [4.83, 7.526, 6.12], [7.805, 5.24, 10.416], [5.953, 0.525, 10.62], [8.733, 0.805, 12.19], [3.028, 2.708, 6.392], [8.912, 8.788, 9.058], [9.05, 5.624, 9.446], [8.655, 2.882, 7.288], [9.273, 2.048, 9.82], [8.605, 5.615, 13.146], [3.628, 6.028, 12.872], [3.051, 2.001, 10.806], [8.352, 1.992, 11.189], [7.491, 9.409, 8.648], [9.236, 10.458, 5.562], [0.541, 7.594, 8.079], [2.153, 9.965, 16.06], [6.641, 9.567, 5.533], [3.904, 3.24, 8.74], [10.012, 4.357, 9.11], [6.883, 9.784, 10.095], [6.643, 8.289, 7.848], [3.644, 7.102, 9.884], [7.711, 4.929, 12.014], [5.785, 7.626, 13.296], [7.672, 0.173, 7.639], [9.532, 8.416, 12.598], [0.144, 10.117, 7.846], [0.609, 8.67, 5.678], [5.844, 3.1, 6.977], [0.024, 8.908, 8.927], [0.727, 7.261, 6.479], [7.322, 1.73, 5.453], [10.455, 7.677, 11.503], [1.874, 4.112, 12.151], [2.541, 6.023, 10.464], [1.306, 0.767, 5.921], [0.179, 10.134, 6.216], [5.168, 6.443, 12.365], [0.671, 2.4, 7.894], [6.875, 0.634, 17.481], [3.73, 6.478, 6.745], [7.495, 7.1, 5.719], [4.884, 0.774, 9.464], [7.357, 3.101, 6.359], [7.917, 3.791, 18.382], [2.478, 3.541, 17.649], [7.394, 6.998, 23.119], [1.173, 3.405, 19.393], [10.322, 5.123, 19.739], [8.542, 1.748, 23.547], [4.979, 3.478, 18.068], [8.868, 3.499, 21.734], [7.49, 1.636, 19.65], [10.178, 8.696, 19.873], [3.292, 5.244, 23.544], [0.894, 3.495, 21.541], [0.855, 8.747, 23.499], [0.799, 10.386, 19.379], [8.688, 1.804, 18.009], [8.543, 8.746, 23.547], [6.317, 3.383, 19.501], [6.143, 3.5, 21.534], [3.534, 8.639, 18.195], [3.761, 1.848, 17.97], [1.198, 6.907, 19.422], [7.394, 3.498, 23.12], [3.298, 8.752, 23.543], [6.102, 8.749, 23.488], [4.734, 8.75, 22.014], [2.208, 1.55, 19.257], [9.986, 8.748, 22.025], [3.297, 1.748, 23.543], [7.909, 6.558, 18.457], [3.613, 3.498, 21.726], [9.672, 0.001, 17.97], [3.565, 9.131, 16.077], [10.432, 2.104, 15.093], [3.618, 6.999, 21.734], [2.389, 1.152, 16.325], [4.733, 1.75, 22.013], [7.397, 10.497, 23.12], [0.853, 1.75, 23.502], [9.985, 1.749, 22.026], [2.147, 3.497, 23.124], [6.134, 0.043, 19.366], [10.385, 7.029, 17.849], [8.866, 7.001, 21.729], [6.097, 5.249, 23.491], [2.147, 6.998, 23.124], [6.144, 6.997, 21.532], [0.896, 7.001, 21.54], [5.293, 5.316, 19.759], [3.617, 0.001, 21.727], [4.356, 4.946, 15.944], [4.494, 10.479, 18.122], [2.152, 10.498, 23.125], [7.382, 8.95, 19.14], [6.283, 7.164, 19.405], [10.419, 3.192, 17.667], [10.229, 1.763, 19.854], [4.939, 1.785, 19.876], [0.85, 5.252, 23.492], [5.071, 7.162, 17.788], [8.54, 5.251, 23.543], [4.731, 5.248, 22.016], [3.832, 5.26, 17.964], [6.101, 1.751, 23.487], [4.961, 8.739, 19.893], [2.239, 8.681, 19.764], [9.298, 5.215, 17.82], [8.232, 8.256, 16.107], [8.87, 10.498, 21.734], [0.896, 10.497, 21.544], [6.145, 10.497, 21.534], [8.941, 8.499, 17.888], [9.981, 5.251, 22.019], [4.01, 3.017, 13.186], [0.021, 0.372, 13.511], [2.225, 3.62, 15.03], [1.113, 9.588, 14.943], [1.696, 9.662, 17.624], [5.76, 8.365, 15.482], [7.251, 9.494, 12.768], [9.567, 7.082, 14.566], [8.85, 3.628, 14.466], [3.164, 10.08, 11.686], [7.795, 2.24, 15.983], [1.196, 2.653, 16.133], [9.455, 5.198, 15.907], [5.027, 2.006, 15.917], [2.551, 6.866, 17.842], [4.028, 3.467, 14.977], [2.4, 5.116, 19.604], [6.544, 10.475, 14.886]]}, "structure_after_r2SCAN": {"cell_angstrom": [10.5, 10.5, 29.0], "elements": "O O O O Si O Si O O O O O Si O O Si Si Si O Si Si O O O Si O Si O O Si O O O Si O O O O O Si Si O O Si O O O O O Si Si O O O O O O Si Si O Si O O O Si Si O O Si O O Si O O Hf Hf O O O O O O O O O Hf Hf O Hf O Hf Hf Hf Hf O O Hf O Hf O O O O O O O O Hf Hf O Hf Hf Hf O O O Hf O O O O O O Hf O Hf O O O O O O Hf Hf O O O Hf O O O O Hf Hf O Ca O O O Ca Ca Ca Ca Ca O Ti O O O Ti O O", "tags": "101100001101111010111001000011101101111100010001011101000000111001010010112112121122211212111222212212111212222211222221211211111212212111122212111111111111111111", "positions_angstrom": [[3.291, 8.422, 10.292], [8.443, 6.073, 7.994], [6.096, 4.813, 12.356], [5.352, 0.003, 12.008], [9.724, 2.888, 8.476], [2.887, 0.908, 8.18], [4.263, 3.494, 7.148], [10.034, 6.24, 5.984], [0.571, 8.836, 10.491], [1.784, 1.171, 12.748], [4.219, 4.968, 6.481], [9.825, 6.618, 10.344], [3.632, 1.768, 9.31], [5.001, 6.479, 10.664], [1.013, 6.612, 12.359], [7.697, 0.242, 6.005], [2.52, 2.497, 12.223], [8.454, 5.959, 6.361], [8.32, 3.219, 11.999], [2.206, 5.518, 11.939], [6.493, 0.618, 15.676], [3.634, 6.554, 8.343], [2.22, 6.694, 6.178], [6.828, 1.816, 10.552], [1.938, 1.7, 7.094], [7.77, 4.581, 5.771], [6.352, 8.117, 6.265], [4.83, 7.526, 6.12], [7.764, 5.165, 10.372], [5.931, 0.489, 10.619], [8.682, 0.656, 12.084], [3.028, 2.708, 6.392], [8.913, 8.811, 9.091], [9.011, 5.585, 9.427], [8.655, 2.882, 7.288], [9.305, 1.968, 9.764], [8.555, 5.423, 13.081], [3.587, 5.798, 12.779], [2.891, 1.936, 10.716], [8.354, 1.856, 11.085], [7.491, 9.409, 8.648], [9.236, 10.458, 5.562], [0.541, 7.594, 8.079], [2.132, 9.346, 15.76], [6.641, 9.567, 5.533], [3.904, 3.24, 8.74], [10.012, 4.357, 9.11], [6.832, 9.728, 10.085], [6.643, 8.289, 7.848], [3.614, 6.931, 9.901], [7.676, 4.755, 11.944], [5.778, 7.345, 13.112], [7.672, 0.173, 7.639], [9.518, 8.259, 12.562], [0.144, 10.117, 7.846], [0.609, 8.67, 5.678], [5.844, 3.1, 6.977], [0.024, 8.908, 8.927], [0.727, 7.261, 6.479], [7.322, 1.73, 5.453], [10.464, 7.573, 11.46], [1.748, 3.953, 12.143], [2.478, 5.837, 10.4], [1.306, 0.767, 5.921], [0.179, 10.134, 6.216], [5.129, 6.145, 12.249], [0.671, 2.4, 7.894], [6.812, 0.029, 17.219], [3.73, 6.478, 6.745], [7.495, 7.1, 5.719], [4.824, 0.732, 9.506], [7.357, 3.101, 6.359], [7.89, 3.129, 18.155], [2.463, 2.87, 17.407], [7.329, 6.3, 22.823], [1.134, 2.73, 19.12], [10.278, 4.456, 19.468], [8.476, 1.05, 23.251], [4.956, 2.794, 17.772], [8.803, 2.802, 21.438], [7.434, 0.954, 19.387], [10.125, 8.016, 19.596], [3.226, 4.546, 23.249], [0.829, 2.797, 21.245], [0.79, 8.05, 23.204], [0.758, 9.717, 19.079], [8.645, 1.151, 17.75], [8.478, 8.048, 23.251], [6.269, 2.699, 19.215], [6.077, 2.802, 21.238], [3.477, 7.965, 17.877], [3.724, 1.172, 17.693], [1.155, 6.237, 19.14], [7.329, 2.8, 22.825], [3.232, 8.054, 23.248], [6.036, 8.052, 23.192], [4.668, 8.052, 21.718], [2.143, 0.859, 18.964], [9.92, 8.051, 21.729], [3.231, 1.051, 23.247], [7.865, 5.902, 18.196], [3.548, 2.8, 21.43], [9.625, -0.657, 17.709], [3.526, 8.487, 15.8], [10.34, 1.504, 14.891], [3.552, 6.301, 21.438], [2.37, 0.519, 16.049], [4.668, 1.052, 21.718], [7.332, 9.799, 22.824], [0.787, 1.052, 23.206], [9.92, 1.051, 21.73], [2.082, 2.799, 22.828], [6.074, -0.63, 19.082], [10.355, 6.372, 17.577], [8.801, 6.303, 21.433], [6.031, 4.551, 23.195], [2.082, 6.3, 22.829], [6.078, 6.299, 21.236], [0.83, 6.303, 21.244], [5.232, 4.635, 19.469], [3.551, -0.697, 21.431], [4.32, 4.365, 15.724], [4.455, 9.803, 17.823], [2.086, 9.8, 22.83], [7.305, 8.281, 18.866], [6.222, 6.495, 19.115], [10.387, 2.548, 17.416], [10.169, 1.093, 19.572], [4.871, 1.103, 19.586], [0.784, 4.555, 23.196], [5.035, 6.504, 17.502], [8.474, 4.553, 23.248], [4.665, 4.55, 21.72], [3.801, 4.595, 17.718], [6.036, 1.053, 23.192], [4.887, 8.055, 19.604], [2.178, 8.026, 19.452], [9.252, 4.562, 17.565], [8.227, 7.673, 15.895], [8.804, 9.8, 21.438], [0.83, 9.799, 21.249], [6.079, 9.8, 21.238], [8.901, 7.839, 17.675], [9.916, 4.554, 21.724], [3.963, 2.777, 12.99], [-0.021, -0.084, 13.221], [2.146, 3.053, 14.836], [1.134, 9.044, 14.586], [1.626, 8.996, 17.301], [5.847, 7.811, 15.286], [7.207, 9.169, 12.55], [9.732, 6.674, 14.426], [8.804, 3.105, 14.248], [3.197, 10.0, 11.686], [7.75, 1.672, 15.755], [1.142, 2.021, 15.888], [9.454, 4.613, 15.676], [4.988, 1.389, 15.634], [2.511, 6.182, 17.574], [3.967, 2.892, 14.799], [2.349, 4.444, 19.347], [6.563, 9.904, 14.652]]}, "run_times": ["melt and quench of 2 cells with the learned potential PET-MAD, 64 runs (162 atoms): 3,599 to 6,695 s each on 4 vCPUs (AMD EPYC, Intel Xeon).", "r²SCAN relaxation, 128 runs (162 atoms): 122 to 796 s each on 16 vCPUs (AMD EPYC, Intel Xeon).", "HSE06 single point, 4 runs (162 atoms): 448 to 781 s each on 16 vCPUs (AMD EPYC, Intel Xeon)."]}